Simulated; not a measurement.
{"formula": "BN", "space_group": "P6_3/mmc", "property": "a dopant's or impurity's charge states, levels and formation energy", "of": {"defect": "Co on B's site"}, "series": ["Guests on B's site in BN (P6_3/mmc)", "Co on B's site in different crystals"], "results": {"r²SCAN+rVV10": {"method": {"name": "r²SCAN+rVV10 supercell at one k-point, searched from several starting structures in PBEsol, corrected for its size, and set against HSE06's band edges, with the energies of the states that are stable or nearly so from a larger supercell of 200 atoms", "program": "VASP 6.6.1 for the supercells and the alignment of the band edges, and our DFT code for the host's permittivities, gap in HSE06 and competing phases, with our own scripts for the search, the relaxations and the size correction", "known_error": "As it's run here, against 45 measured levels of 3d metals on a site (19 in Si or Ge), this method was 0.21 eV off on average, or 17% of the gap (101% at worst), and mostly too high, where guessing mid-gap is 24% off. Any that it didn't find in the gap (8) count as at its edge. That missed our pass mark, since it often mistook the change from one guest to another. As it's run here, 30 levels of 3d metals were 0.19 eV from measured ones on average, or 22% of their mean depth, and mostly too high. Any that it didn't find in the gap (1) count as at its edge. The tests of the method as it's run here weren't blind: the calculation, and our rules for which values count, were refined after results on those cases had been seen, though nothing was fitted to them. With earlier builds and no larger supercell, a blind test passed our mark on 28 levels of Ti to Cu, nearly all in tetrahedral semiconductors, whose depths were 0.18 eV from measured ones on average (21% of the mean depth), though both in gaps of over 3.5 eV were 0.8 eV too high. Formation energies were checked only for 8 interstitial 3d metals in Si, and were 0.43 eV (16%) from measured ones on average, and mostly too low.", "formation_energies": "They are VASP's, all lowered by 0.07 eV, which is our DFT code's difference from it on single points at a charge of 0, each with its own elements. That is because VASP's PAW files here are lighter."}, "values": {"host_band_gap_in_HSE06_eV": 5.51, "stable_charges": [1, 0, -1, -2], "transition_levels": [{"charges": "+1/0", "above_valence_band_eV": 1.59, "below_conduction_band_eV": 3.92}, {"charges": "0/-1", "above_valence_band_eV": 2.93, "below_conduction_band_eV": 2.58}, {"charges": "-1/-2", "above_valence_band_eV": 5.18, "below_conduction_band_eV": 0.33}], "formation_energy_with_fermi_level_at_valence_band_top_eV": {"+2": 3.56, "+1": 3.19, "0": 4.78, "-1": 7.71, "-2": 12.89}, "formation_energy_with_fermi_level_in_mid_gap_eV": 4.78, "growth_for_these_energies": {"favours_the_defect": "most", "chemical_potentials_from_elements_at_0_K_eV": {"Co": 0.0, "B": -1.77}, "in_equilibrium_with": ["elemental Co", "N₂ gas at 1000 K and 1 bar"]}, "unpaired_electrons": {"+1": 1, "0": null, "-1": 3, "-2": 2}}, "bader_charges": {"method": "Bader's partition of r²SCAN+rVV10's density in our DFT code, on VASP's structures and spins, in units of e. They are usually much smaller than formal charges.", "by_the_cell's_charge": {"+1": {"guest": 1.29, "atom_that_it_replaces": 2.31, "nearest_neighbours": [{"element": "N", "count": 4, "mean_charge": -1.9, "in_the_perfect_crystal": -2.31}]}, "0": {"guest": 1.22, "atom_that_it_replaces": 2.31, "nearest_neighbours": [{"element": "N", "count": 4, "mean_charge": -2.04, "in_the_perfect_crystal": -2.31}]}, "−1": {"guest": 1.1, "atom_that_it_replaces": 2.31, "nearest_neighbours": [{"element": "N", "count": 4, "mean_charge": -2.16, "in_the_perfect_crystal": -2.31}]}, "−2": {"guest": 0.83, "atom_that_it_replaces": 2.31, "nearest_neighbours": [{"element": "B", "count": 1, "mean_charge": 2.04, "in_the_perfect_crystal": 2.31}, {"element": "N", "count": 4, "mean_charge": -2.19, "in_the_perfect_crystal": -2.31}]}}}, "second_code": {"method": "Our DFT code repeated the stable states in r²SCAN+rVV10 as single points on VASP's structures and spins, with its own PAW files and its own energies of the elements. It then searched each for a lower electronic state, with the spin free and the atoms held. The structures, the band edges, any change in a larger supercell and any hydrogen-like estimate are taken from the first calculation, so those aren't checked.", "levels_above_valence_band": {"(+1/0)": {"VASP_eV": 1.59, "dft_eV": 1.59, "difference_as_percent_of_the_gap": 0.0}, "(0/−1)": {"VASP_eV": 2.93, "dft_eV": 2.92, "difference_as_percent_of_the_gap": -0.3}, "(−1/−2)": {"VASP_eV": 5.18, "dft_eV": 5.16, "difference_as_percent_of_the_gap": -0.5}}, "formation_energy_from_the_elements_in_mid_gap": {"VASP_eV": 6.63, "dft_eV": 6.55, "difference_as_percent": -1.1}, "search_by_charge": {"+1": "It found no state more than 0.05 eV lower.", "0": "It found no state more than 0.05 eV lower.", "−1": "It found no state more than 0.05 eV lower.", "−2": "It found no state more than 0.05 eV lower."}}}, "HSE06": {"method": {"name": "HSE06 supercell at one k-point, with the atoms relaxed from where r²SCAN+rVV10 left them after a search in PBEsol, and also from where the other hybrid did, and corrected for its size, with r²SCAN+rVV10's changes of energy in a larger supercell of 200 atoms", "program": "Our DFT code, after the semilocal runs in VASP 6.6.1, with our own scripts for the search, the relaxations and the size correction", "known_error": "As it's run here, against 45 measured levels of 3d metals on a site (19 in Si or Ge), this method was 0.18 eV off on average, or 16% of the gap (101% at worst), where guessing mid-gap is 24% off. Any that it didn't find in the gap (7) count as at its edge. That missed our pass mark, since it often mistook the change from one guest to another. As it's run here, 30 levels of 3d metals were 0.18 eV from measured ones on average, or 21% of their mean depth. Any that it didn't find in the gap (5) count as at its edge. The tests of the method as it's run here weren't blind: the calculation, and our rules for which values count, were refined after results on those cases had been seen, though nothing was fitted to them."}, "values": {"host_band_gap_eV": 5.51, "stable_charges": [1, 0, -1, -2], "transition_levels": [{"charges": "+1/0", "above_valence_band_eV": 1.12, "below_conduction_band_eV": 4.39}, {"charges": "0/-1", "above_valence_band_eV": 2.62, "below_conduction_band_eV": 2.89}, {"charges": "-1/-2", "above_valence_band_eV": 5.5, "below_conduction_band_eV": 0.02}], "capture_of_a_carrier": {"charge_before": 0, "captures": "electron", "zero_phonon_line_eV": 2.89, "relaxation_energy_eV": 0.5, "mean_phonon_energy_meV": 132, "huang_rhys_factor": null, "classical_barrier_to_nonradiative_capture_eV": 2.89, "emission_peak_if_radiative_eV": 2.4, "emission_width_at_300_K_eV": 0.61}}}, "DD-RSH-CAM": {"method": {"name": "DD-RSH-CAM supercell at one k-point, with the atoms relaxed from where r²SCAN+rVV10 left them after a search in PBEsol, and also from where the other hybrid did, and corrected for its size, with r²SCAN+rVV10's changes of energy in a larger supercell of 200 atoms", "program": "Our DFT code, after the semilocal runs in VASP 6.6.1, with our own scripts for the search, the relaxations and the size correction", "known_error": "As it's run here, against 42 measured levels of 3d metals on a site (19 in Si or Ge), this method was 0.23 eV off on average, or 19% of the gap (89% at worst), where guessing mid-gap is 24% off. Any that it didn't find in the gap (7) count as at its edge. That missed our pass mark, since it often mistook the change from one guest to another. It gave no value for 3 more. As it's run here, 27 levels of 3d metals were 0.44 eV from measured ones on average, or 51% of their mean depth. We count that as a miss. Any that it didn't find in the gap (7) count as at its edge. It gave no value for 3 more, which may be the harder ones. The tests of the method as it's run here weren't blind: the calculation, and our rules for which values count, were refined after results on those cases had been seen, though nothing was fitted to them."}, "values": {"host_band_gap_eV": 6.73, "stable_charges": [1, 0, -1, -2], "transition_levels": [{"charges": "+1/0", "above_valence_band_eV": 1.2, "below_conduction_band_eV": 5.53}, {"charges": "0/-1", "above_valence_band_eV": 3.21, "below_conduction_band_eV": 3.52}, {"charges": "-1/-2", "above_valence_band_eV": 6.69, "below_conduction_band_eV": 0.04}], "capture_of_a_carrier": {"charge_before": 0, "captures": "electron", "zero_phonon_line_eV": 3.52, "relaxation_energy_eV": 0.47, "mean_phonon_energy_meV": 142, "huang_rhys_factor": 3.3, "classical_barrier_to_nonradiative_capture_eV": 5.03, "emission_peak_if_radiative_eV": 3.06, "emission_width_at_300_K_eV": 0.61}}}}, "formation_energy_from_the_elements_in_mid_gap": {"about": "The guest comes from its element at 0 K, and any atom that it replaces returns to its own, so no compound limits their chemical potentials. The Fermi level is in the middle of HSE06's gap, and each method has its own lowest charge there. The elements have r²SCAN's structures and magnetic orders in each method, but for weak moments and moves worth under 0.05 eV, and any change that r²SCAN found in a larger supercell is added in each. Unless it's noted otherwise, the r²SCAN and rev-vdW-DF2 values are VASP's, shifted by our DFT code's difference from it on single points in r²SCAN. The HSE06 value comes from the same code and supercells as its levels, with no dispersion forces. The rev-vdW-DF2 value comes from single points in VASP on r²SCAN's structures and spins, at each charge within 0.5 eV of the lowest in r²SCAN. HSE06's and rev-vdW-DF2's formation energies haven't been checked against measurements. The charge in mid-gap is 0 in r²SCAN+rVV10, −1 in HSE06, 0 in rev-vdW-DF2. HSE06's value rests on elemental Co, and a hybrid is poorly suited to a magnetic metal.", "r²SCAN+rVV10": {"program": "VASP, shifted towards our DFT code", "charge": 0, "energy_eV": 6.55}, "HSE06": {"program": "our DFT code", "charge": -1, "energy_eV": 6.03, "by_charge_with_fermi_level_at_valence_band_top_eV": {"+1": 5.04, "0": 6.17, "−1": 8.79, "−2": 14.29}}, "rev-vdW-DF2": {"program": "VASP, shifted towards our DFT code", "charge": 0, "energy_eV": 6.76}, "agreement": {"on_the_sign": "they agree", "spread_eV": 0.73, "spread_as_percent_of_the_mean_size": 11}}, "explaining_quantities": {"about": "These are for the first supercell, and the charges that came out stable, except those whose energy is only an estimate. Each functional relaxes from the last one's structure, and stops once it's predicted to gain under 8 meV more (16 in r²SCAN, after its first step), so distances may be a few hundredths of an Å off its own minimum, or still the last one's. One k-point can split bonds that should be equal, by as much as 6% for a soft centre in a narrow gap, and so a splitting of that size doesn't show a real distortion. A guest's move off its site may be false too. Orbitals are Kohn–Sham ones at the supercell's one k-point, which misses the band edges, and count from that functional's own valence-band top with no correction for the cell's charge, so they aren't transition levels. The nearest atoms needn't all be bonded.", "host_band_edges_on_r²SCAN+rVV10's_structure_with_the_mean_potentials_aligned": {"r²SCAN+rVV10": {"valence_band_top_eV": 0.0, "conduction_band_bottom_eV": 4.76}, "HSE06": {"valence_band_top_eV": -0.55, "conduction_band_bottom_eV": 4.96}}, "host_static_permittivity_in_r²SCAN_principal_values": [3.2, 6.3, 6.3], "r²SCAN+rVV10": {"moments_and_shares": "within VASP's atomic spheres", "nearest_atoms_of_the_replaced_atom_Å": {"N": [1.44, 1.44, 1.44]}, "by_charge": {"+1": {"nearest_atoms_Å": {"N": [1.76, 1.76, 1.76, 2.1]}, "guest_off_its_site_Å": 1.0, "largest_move_of_a_host_atom_Å": 0.21, "the_cell's_moment_μB": 1, "moment_on_the_guest_μB": 0.84, "highest_filled_orbital": {"eV": 0.02, "percent_on_the_guest": 22}, "lowest_empty_orbital": {"eV": 1.28, "percent_on_the_guest": 56}}, "0": {"is_settled": false, "nearest_atoms_Å": {"N": [1.78, 1.82, 1.82, 2.12]}, "guest_off_its_site_Å": 1.09, "largest_move_of_a_host_atom_Å": 0.28, "the_cell's_moment_μB": 2, "moment_on_the_guest_μB": 1.68, "highest_filled_orbital": {"eV": 1.49, "percent_on_the_guest": 49}, "lowest_empty_orbital": {"eV": 1.95, "percent_on_the_guest": 53}}, "-1": {"nearest_atoms_Å": {"N": [1.86, 1.86, 1.86, 2.1]}, "guest_off_its_site_Å": 1.25, "largest_move_of_a_host_atom_Å": 0.37, "the_cell's_moment_μB": 3, "moment_on_the_guest_μB": 2.34, "highest_filled_orbital": {"eV": 2.08, "percent_on_the_guest": 47}, "lowest_empty_orbital": {"eV": 4.11, "percent_on_the_guest": 87}}, "-2": {"nearest_atoms_Å": {"N": [1.89, 1.94, 1.94, 2.13], "B": [2.13]}, "guest_off_its_site_Å": 1.32, "largest_move_of_a_host_atom_Å": 0.54, "the_cell's_moment_μB": 2, "moment_on_the_guest_μB": 1.71, "highest_filled_orbital": {"eV": 3.23, "percent_on_the_guest": 86}, "lowest_empty_orbital": {"eV": 4.93, "percent_on_the_guest": 56}}}}, "HSE06": {"moments_and_shares": "Hirshfeld's and Voronoi's, in our DFT code", "nearest_atoms_of_the_replaced_atom_Å": {"N": [1.44, 1.44, 1.44]}, "by_charge": {"+1": {"nearest_atoms_Å": {"N": [1.75, 1.75, 1.75, 2.11]}, "guest_off_its_site_Å": 0.99, "largest_move_of_a_host_atom_Å": 0.19, "the_cell's_moment_μB": 1, "moment_on_the_guest_μB": 1.2, "highest_filled_orbital": {"eV": -0.08, "percent_on_the_guest": 2}, "lowest_empty_orbital": {"eV": 2.04, "percent_on_the_guest": 40}}, "0": {"nearest_atoms_Å": {"N": [1.77, 1.8, 1.81, 2.16]}, "guest_off_its_site_Å": 1.03, "largest_move_of_a_host_atom_Å": 0.26, "the_cell's_moment_μB": 2, "moment_on_the_guest_μB": 1.81, "highest_filled_orbital": {"eV": 0.98, "percent_on_the_guest": 28}, "lowest_empty_orbital": {"eV": 2.87, "percent_on_the_guest": 43}}, "-1": {"nearest_atoms_Å": {"N": [1.85, 1.85, 1.86, 2.14]}, "guest_off_its_site_Å": 1.17, "largest_move_of_a_host_atom_Å": 0.33, "the_cell's_moment_μB": 3, "moment_on_the_guest_μB": 2.48, "highest_filled_orbital": {"eV": 1.77, "percent_on_the_guest": 29}, "lowest_empty_orbital": {"eV": 5.62, "percent_on_the_guest": 21}}, "-2": {"nearest_atoms_Å": {"N": [1.89, 1.94, 1.94, 2.12], "B": [2.13]}, "guest_off_its_site_Å": 1.28, "largest_move_of_a_host_atom_Å": 0.54, "the_cell's_moment_μB": 2, "moment_on_the_guest_μB": 1.89, "highest_filled_orbital": {"eV": 3.11, "percent_on_the_guest": 50}, "lowest_empty_orbital": {"eV": 5.86, "percent_on_the_guest": 6}}}}, "DD-RSH-CAM": {"moments_and_shares": "Hirshfeld's and Voronoi's, in our DFT code", "nearest_atoms_of_the_replaced_atom_Å": {"N": [1.44, 1.44, 1.44]}, "by_charge": {"+1": {"nearest_atoms_Å": {"N": [1.88, 1.88, 1.88, 2.12]}, "guest_off_its_site_Å": 1.13, "largest_move_of_a_host_atom_Å": 0.22, "the_cell's_moment_μB": 1, "moment_on_the_guest_μB": 2.47, "highest_filled_orbital": {"eV": 0.0, "percent_on_the_guest": 3}, "lowest_empty_orbital": {"eV": 3.04, "percent_on_the_guest": 11}}, "0": {"nearest_atoms_Å": {"N": [1.8, 1.81, 1.82, 2.13]}, "guest_off_its_site_Å": 0.99, "largest_move_of_a_host_atom_Å": 0.27, "the_cell's_moment_μB": 4, "moment_on_the_guest_μB": 3.21, "highest_filled_orbital": {"eV": 0.31, "percent_on_the_guest": 5}, "lowest_empty_orbital": {"eV": 5.34, "percent_on_the_guest": 61}}, "-1": {"nearest_atoms_Å": {"N": [1.87, 1.87, 1.87, 2.17]}, "guest_off_its_site_Å": 1.12, "largest_move_of_a_host_atom_Å": 0.29, "the_cell's_moment_μB": 3, "moment_on_the_guest_μB": 2.69, "highest_filled_orbital": {"eV": 1.38, "percent_on_the_guest": 15}, "lowest_empty_orbital": {"eV": 6.96, "percent_on_the_guest": 5}}, "-2": {"nearest_atoms_Å": {"N": [1.92, 1.92, 1.92, 2.27], "B": [2.25]}, "guest_off_its_site_Å": 1.1, "largest_move_of_a_host_atom_Å": 0.43, "the_cell's_moment_μB": 2, "moment_on_the_guest_μB": 2.44, "highest_filled_orbital": {"eV": 3.71, "percent_on_the_guest": 22}, "lowest_empty_orbital": {"eV": 7.09, "percent_on_the_guest": 3}}}}}, "structure": {"host": {"relaxed_in": "r²SCAN+rVV10", "relaxed_by": "our DFT code", "cell": {"a": 2.501, "c": 6.529}, "sites": [["B", "2c", "1/3", "2/3", 0.25], ["N", "2d", "1/3", "2/3", 0.75]], "starting_structure": "a measured one from the Crystallography Open Database"}, "defect_in_r²SCAN+rVV10": {"supercell_vectors_Å": [[3.751, -6.497, 6.529], [-7.502, 0.0, 6.529], [-5.001, -8.662, 0.0]], "the_16_nearest_atoms_from_the_guest_by_charge_Å": {"+1": [["N", 1.34, -0.77, 0.83], ["N", -1.34, -0.77, 0.83], ["N", 0.0, 1.55, 0.82], ["N", 0.0, 0.0, -2.1], ["B", 1.28, -0.74, -2.26], ["B", -1.28, -0.74, -2.26], ["B", 0.0, 1.48, -2.27], ["B", -1.26, -2.2, 0.98], ["B", 1.26, -2.2, 0.97], ["B", -2.54, 0.01, 0.97], ["B", 2.54, 0.01, 0.97], ["B", -1.28, 2.19, 0.97], ["B", 1.28, 2.19, 0.98], ["N", 0.0, -2.9, 0.98], ["N", -2.51, 1.45, 0.97], ["N", 2.51, 1.45, 0.98]], "0, not settled": [["N", 0.0, 1.56, -0.87], ["N", 1.4, -0.77, -0.86], ["N", -1.4, -0.78, -0.87], ["N", 0.0, 0.0, 2.12], ["B", -1.27, -0.74, 2.21], ["B", 0.0, 1.47, 2.21], ["B", 1.28, -0.74, 2.2], ["B", -1.27, 2.17, -1.03], ["B", 1.28, -2.17, -1.03], ["B", 1.27, 2.17, -1.05], ["B", -1.28, -2.18, -1.05], ["B", -2.56, -0.02, -1.04], ["B", 2.57, -0.01, -1.03], ["N", 0.0, -2.87, -1.04], ["N", -2.52, 1.44, -1.04], ["N", 2.53, 1.45, -1.05]], "-1": [["N", -0.01, 1.62, 0.92], ["N", -1.4, -0.8, 0.92], ["N", 1.4, -0.81, 0.93], ["N", 0.0, 0.0, -2.1], ["B", 1.26, -0.73, -2.05], ["B", -1.27, -0.73, -2.06], ["B", 0.0, 1.46, -2.07], ["B", 1.28, -2.18, 1.15], ["B", 1.24, 2.2, 1.17], ["B", 2.53, -0.02, 1.15], ["B", -1.29, -2.17, 1.17], ["B", -1.25, 2.21, 1.15], ["B", -2.54, -0.02, 1.15], ["N", -2.51, 1.45, 1.15], ["N", 2.5, 1.44, 1.17], ["N", 0.0, -2.89, 1.17]], "-2": [["N", 1.05, -0.61, -1.44], ["N", -0.25, 1.76, -0.77], ["N", -1.65, -0.67, -0.77], ["N", -0.28, 0.16, 2.1], ["B", 0.97, -0.56, 1.81], ["B", -0.27, 1.6, 2.0], ["B", -1.52, -0.57, 2.0], ["B", 2.23, 0.13, -1.37], ["B", 0.99, -2.0, -1.37], ["B", 0.95, 2.34, -1.17], ["B", -1.56, -2.0, -1.16], ["B", -2.77, 0.11, -1.04], ["B", -1.49, 2.33, -1.04], ["N", 2.25, 0.16, 1.95], ["N", 0.98, -2.03, 1.98], ["N", 2.23, 1.6, -1.28]]}}}, "notes": {"on all the methods": ["Charges from +2 to −4 were calculated, in a supercell of 96 atoms whose images lie 9.9 Å apart. There, at one mean-value k-point, away from Γ, VASP relaxed 75 defect structures with PBEsol, and then, with r²SCAN+rVV10, the best at each charge that the defect held. A relaxation stops, often at its first step in the second functional, once it is predicted to gain under 4 meV more in the first or 8 meV in the second (16 after its first step), and that gain is counted. One that runs out of steps may have up to 50 meV left. The size correction (after Kumagai and Oba) uses a static permittivity of 3.2 to 6.3 by axis. Of the structures in PBEsol, 28 began from random distortions, at charges of +2, +1, 0, −1 and −2. Where PBEsol left other forms near the best there, the lowest few were relaxed in r²SCAN+rVV10 too. Last, six in PBEsol began from the best structure of a nearby charge. That stage, with its finds carried to nearby charges, lowered the first supercell's own state by 0.18 eV at −2.", "An electron that might trap itself beside it wasn't sought.", "Only the nearest neighbours are listed, so longer bonds may be left out.", "Every value leaves out spin–orbit coupling, which in r²SCAN+rVV10 hardly changes the host's gap.", "The host was relaxed with its symmetry kept. On a coarser k-mesh that both codes took, VASP's gap with the supercell's PAW files differs from our DFT code's in HSE06 by −0.008 eV (−0.1%), and in DD-RSH-CAM by −0.008 eV (−0.1%).", "DD-RSH-CAM's share of exact exchange comes from the electronic permittivity in r²SCAN, and wasn't made self-consistent. Fitted to the screening in the random-phase approximation on r²SCAN's bands, its inverse range is 1.42 Å⁻¹.", "The search can still miss a lower structure. In 91 settled defects of a random sample, twelve further random starting structures at each charge that they held lowered the least energy at some Fermi level by over 0.1 eV in 11, in r²SCAN's first supercell. The median of those falls was 0.4 eV (17% of the gap), and the largest 1.9 eV. Counting unstable charges too, 27 of 424 states fell by over 0.1 eV. This record's values include no such further random structures.", "At a charge of −2, the stage with random starts replaced the search's earlier state, for a gain of under 0.5 eV. That earlier state didn't go on to any larger supercell or hybrid, where it could be the lower. ", "To scale any error here, 0.1 eV is 1.8% of this crystal's gap in HSE06. The tests and other runs of ours that the methods' notes cite mostly used earlier builds of the programs."], "on r²SCAN+rVV10": ["Aligned by the mean electrostatic potential, HSE06's valence-band top lies 0.55 eV below r²SCAN+rVV10's, and its conduction-band bottom 0.21 eV above r²SCAN+rVV10's, whose gap is 4.76 eV with the supercell's settings. Unless it is said below, a deep level stays put while those edges move, so its depth changes by that edge's shift.", "With r²SCAN+rVV10, VASP also relaxed the states that are stable or nearly so in a larger supercell, of 200 atoms whose images lie 12.5 Å apart, and corrected them likewise. That changed their energies by 0.00 eV at +1, +0.01 eV at 0, +0.04 eV at −1 and +0.04 eV at −2. The results include those changes, while the structures and the relaxation that follows a capture are the first cell's. Any other charge takes the change of the nearest one that was repeated. Counting from the valence-band top, the first cell alone gave (+1/0) at 1.58 eV; (0/−1) at 2.90 eV; (−1/−2) at 5.19 eV.", "At a charge of 0, with two unpaired electrons and 80% of the atoms' spin on one Co, it has 4 N at 1.78 to 2.12 Å, where B had 3 N at 1.44 Å, and lies 1.1 Å off the site. At a charge of −1, with three unpaired electrons and 86% of the atoms' spin on one Co, it has 4 N at 1.86 to 2.10 Å, where B had 3 N at 1.44 Å, and lies 1.2 Å off the site. At a charge of +1, with one unpaired electron and 82% of the atoms' spin on one Co, it has 4 N at 1.76 to 2.10 Å, where B had 3 N at 1.44 Å, and lies 1.0 Å off the site. At a charge of −2, with two unpaired electrons and 87% of the atoms' spin on one Co, it has 4 N at 1.89 to 2.13 Å and 1 B at 2.13 Å, where B had 3 N at 1.44 Å, and lies 1.3 Å off the site.", "Of that relaxation, 0.13 eV is the correction for the cell's size, mostly for the ions' polarisation beyond it. The motion and its forces are only those within the cell. That makes the band 0.53 eV wide at half its height in the cold, and 0.53 eV at 300 K. The two states' parabolas cross 3.4 eV up, which is the classical barrier to capture without light. Any error in HSE06's gap passes into these energies. Stiff modes rule the phonons' mean energy, so the Huang–Rhys factor is a lower bound. This isn't the light of a transition within Co's own d or f shells, which wasn't calculated. In our tests of an earlier version of this method in GaN, emission peaks were 0.15 to 0.9 eV too low, or 4 to 26% of its gap.", "Each layer's mean position in its plane was held, since in a supercell one defect can make whole layers slide, as it couldn't in a large crystal. Where Co has a partly filled d or f shell, its levels are less sure, since r²SCAN misplaces such a shell. The spin isn't settled, since in the first supercell, with no unpaired electrons the charge of 0 lies only about 0.01 eV higher than with two.", "With the Fermi level at the valence-band top, the formation energy is 19.56 eV at a charge of −3 and 27.24 eV at −4. By these runs those charges are never stable, and in a larger cell the defect may not keep them.", "N₂ is taken as no richer than at 1000 K and 1 bar, and all else is at 0 K.", "The supercell's shape and volume were held, and the strain around this Co reaches its images, so the formation energies may be too high or too low.", "The size correction reaches 1.6 eV in the first supercell, so the energy at a charge of +2 is less sure. HSE06 often makes so wide a gap too narrow, by a few tenths of an eV or, in the widest, by over 2 eV, so levels may lie further from one edge or both than is given, and one just inside the true gap may be missed. The edges' error also passes into the formation energies of charged states, and of those with a shallow or localised carrier.", "The chemical potentials rest on energies at 0 K in r²SCAN+rVV10, by our DFT code, of the elements, the host and any competing phases, each relaxed within its symmetry and searched for lower magnetic states in small cells. Those phases were picked from lists of known and predicted crystals by earlier calculations and learned potentials' estimates, so one may have been missed. Unmeasured cells that seem to be only the host with a little of the guest weren't counted."], "on HSE06": ["Our DFT code then relaxed the perfect cell and 13 of the defect's structures in HSE06, on the same lattice but without dispersion forces. The perfect cell's atoms hardly moved. The valence-band top is the perfect cell's highest level, moved by HSE06's step from its k-point to the true top, and the gap of 5.5 eV is HSE06's by our DFT code.", "At each structure's end our DFT code searched for a lower electronic state, with the net spin free. The atoms were held in that search, so it can miss a state that is lower only once they have moved. For the states that count it found none more than 0.03 eV lower.", "At a charge of +2 the defect was also relaxed from the structure and spin that it has in DD-RSH-CAM, which gave no clearly lower state that it holds tightly. At a charge of 0 the defect was also relaxed from the structure and spin that it has in DD-RSH-CAM, which gave no clearly lower state that it holds tightly. At a charge of −2 the defect was also relaxed from the structure and spin that it has in DD-RSH-CAM, which gave no clearly lower state that it holds tightly.", "With r²SCAN+rVV10, VASP also relaxed the states that are stable or nearly so in a larger supercell, of 200 atoms whose images lie 12.5 Å apart, and corrected them likewise. That changed their energies by 0.00 eV at +1, +0.01 eV at 0, +0.04 eV at −1 and +0.04 eV at −2. HSE06 wasn't run in that cell, and its energies at those charges are given the same changes. Any other charge takes the change of the nearest one that was repeated.", "As the Fermi level rises through the gap, the defect's charge goes from +1 to 0, then −1, then −2. (+1/0) lies 1.12 eV above the valence-band top and 4.39 eV below the conduction-band bottom. (0/−1) lies 2.62 eV above the valence-band top and 2.89 eV below the conduction-band bottom. (−1/−2) lies 5.50 eV above the valence-band top and 0.02 eV below the conduction-band bottom.", "At a charge of 0, with two unpaired electrons and 78% of the atoms' spin on one Co, it has 3 N at 1.77 to 1.81 Å, where B had 3 N at 1.44 Å, and lies 1.0 Å off the site. At a charge of +1, with one unpaired electron and 73% of the atoms' spin on one Co, it has 4 N at 1.75 to 2.11 Å, where B had 3 N at 1.44 Å, and lies 1.0 Å off the site. At a charge of −1, with three unpaired electrons and 83% of the atoms' spin on one Co, it has 4 N at 1.85 to 2.14 Å, where B had 3 N at 1.44 Å, and lies 1.2 Å off the site. At a charge of −2, with two unpaired electrons and 85% of the atoms' spin on one Co, it has 4 N at 1.89 to 2.12 Å and 1 B at 2.13 Å, where B had 3 N at 1.44 Å, and lies 1.3 Å off the site.", "The defect's own relaxation in HSE06 gained 0.04 eV at +2, 0.01 eV at +1, 0.02 eV at 0, 0.04 eV at −1, 0.03 eV at −2, 0.05 eV at −3 and 0.06 eV at −4.", "At a charge of 0 the defect can capture an electron from the conduction-band bottom, which frees 2.89 eV. The atoms then move, by 1.5 amu^½ Å in mass-weighted distance, and give 0.50 eV to phonons, so the emission peaks at 2.40 eV. Of that relaxation, 0.14 eV is the correction for the cell's size, mostly for the ions' polarisation beyond it. The motion and its forces are only those within the cell. By the forces that set off that motion, the phonons' mean energy is 132 meV. That makes the band 0.60 eV wide at half its height in the cold, and 0.61 eV at 300 K. The two states' parabolas cross 2.9 eV up, which is the classical barrier to capture without light. Any error in HSE06's gap passes into these energies. Stiff modes rule the phonons' mean energy, and far softer ones the atoms' motion, so that Huang–Rhys factor can't be trusted. This isn't the light of a transition within Co's own d or f shells, which wasn't calculated. This hybrid's light, as it's calculated here, wasn't checked against measurement.", "Each layer's mean position in its plane was held, since in a supercell one defect can make whole layers slide, as it couldn't in a large crystal. Where Co has a partly filled d or f shell, its levels are less sure, since its starting structures and spins come from semilocal functionals, and a hybrid too can misplace such a shell. That near the conduction-band bottom, and at so high a charge, (−1/−2) may not lie in the gap at all, given the error of the correction for the cell's size.", "HSE06 often makes so wide a gap too narrow, by a few tenths of an eV or, in the widest, by over 2 eV, so levels may lie further from one edge or both than is given, and one just inside the true gap may be missed."], "on DD-RSH-CAM": ["Our DFT code then relaxed the perfect cell and twelve of the defect's structures in DD-RSH-CAM, on the same lattice but without dispersion forces. The perfect cell's atoms hardly moved. The valence-band top is the perfect cell's highest level, moved by DD-RSH-CAM's step from its k-point to the true top, and the gap of 6.7 eV is DD-RSH-CAM's by our DFT code. DD-RSH-CAM's share of exact exchange falls from 100% at short range to 26% at long range, which is the inverse of the crystal's electronic permittivity, and is half way between at 0.3 Å.", "At each structure's end our DFT code searched for a lower electronic state, with the net spin free. The atoms were held in that search, so it can miss a state that is lower only once they have moved. At a charge of +2 the state that counts is that search's, with opposed moments and no net spin, and lies 2.64 eV below the state with no net spin from which the search began, which is part of its gain on relaxing. At a charge of 0 the state that counts is that search's, with four unpaired electrons, and lies 0.40 eV below the state with two unpaired electrons from which the search began, which is part of its gain on relaxing. At a charge of −4 it found a state 1.07 eV lower, with a net moment of 0.0 μB, which isn't counted, since a carrier is in a band or a wide orbital there, which gains too much by exchange with itself in so small a cell.", "At a charge of 0 the defect was also relaxed from the structure and spin that it has in HSE06, which gave no clearly lower state that it holds tightly. At a charge of −2 the defect was also relaxed from the structure and spin that it has in HSE06, which gave no clearly lower state that it holds tightly.", "With r²SCAN+rVV10, VASP also relaxed the states that are stable or nearly so in a larger supercell, of 200 atoms whose images lie 12.5 Å apart, and corrected them likewise. That changed their energies by 0.00 eV at +1, +0.01 eV at 0, +0.04 eV at −1 and +0.04 eV at −2. DD-RSH-CAM wasn't run in that cell, and its energies at those charges are given the same changes. Any other charge takes the change of the nearest one that was repeated.", "As the Fermi level rises through the gap, the defect's charge goes from +1 to 0, then −1, then −2. (+1/0) lies 1.20 eV above the valence-band top and 5.53 eV below the conduction-band bottom. (0/−1) lies 3.21 eV above the valence-band top and 3.52 eV below the conduction-band bottom. (−1/−2) lies 6.69 eV above the valence-band top and 0.04 eV below the conduction-band bottom.", "That puts (+1/0) 3.92 eV, (0/−1) 2.58 eV and (−1/−2) 0.33 eV below HSE06's conduction-band bottom.", "At a charge of 0, with four unpaired electrons and 80% of the atoms' spin on one Co, it has 4 N at 1.80 to 2.13 Å, where B had 3 N at 1.44 Å, and lies 1.0 Å off the site. At a charge of +1, with one unpaired electron and 61% of the atoms' spin on one Co, it has 4 N at 1.88 to 2.12 Å, where B had 3 N at 1.44 Å, and lies 1.1 Å off the site. At a charge of −1, with three unpaired electrons and 90% of the atoms' spin on one Co, it has 4 N at 1.87 to 2.17 Å, where B had 3 N at 1.44 Å, and lies 1.1 Å off the site. At a charge of −2, with two unpaired electrons and 77% of the atoms' spin on one Co, it has 4 N at 1.92 to 2.27 Å and 1 B at 2.25 Å, where B had 3 N at 1.44 Å, and lies 1.1 Å off the site.", "The defect's own relaxation in DD-RSH-CAM gained 2.71 eV at +2, 0.38 eV at +1, 0.54 eV at 0, 0.16 eV at −1, 0.30 eV at −2, 0.80 eV at −3 and 0.11 eV at −4.", "At a charge of 0 the defect can capture an electron from the conduction-band bottom, which frees 3.52 eV. The atoms then move, by 1.3 amu^½ Å in mass-weighted distance, and give 0.47 eV to phonons, so the emission peaks at 3.06 eV. Of that relaxation, 0.14 eV is the correction for the cell's size, mostly for the ions' polarisation beyond it. The motion and its forces are only those within the cell. By the forces that set off that motion, the phonons' mean energy is 142 meV, and so the Huang–Rhys factor is 3.3. That makes the band 0.60 eV wide at half its height in the cold, and 0.61 eV at 300 K. The two states' parabolas cross 5.0 eV up, which is the classical barrier to capture without light. Any error in DD-RSH-CAM's gap passes into these energies. Stiff modes rule the phonons' mean energy, so the Huang–Rhys factor is a lower bound. This isn't the light of a transition within Co's own d or f shells, which wasn't calculated. This hybrid's light, as it's calculated here, wasn't checked against measurement.", "Each layer's mean position in its plane was held, since in a supercell one defect can make whole layers slide, as it couldn't in a large crystal. Where Co has a partly filled d or f shell, its levels are less sure, since its starting structures and spins come from semilocal functionals, and a hybrid too can misplace such a shell. That near the conduction-band bottom, and at so high a charge, (−1/−2) may not lie in the gap at all, given the error of the correction for the cell's size.", "The search can miss holes that are trapped on separate anions, and the hybrid was given a further start for them only where its notes say so, on one choice of atoms. So a state with several holes may lie lower than any here, by some tenths of an eV or more, which would move or add levels on the valence band's side."]}, "run_times": ["HSE06 single point, with a search for lower states, in our DFT code (96 atoms): 127 s on 8 vCPUs (AMD EPYC).", "HSE06 relaxation, with a search for lower states, in our DFT code, 2 runs (96 atoms): 59 to 896 s each on 8 vCPUs (AMD EPYC, Intel Xeon).", "HSE06 band edges of the host in our DFT code (4 atoms): 4 s on 16 vCPUs (AMD EPYC).", "HSE06 relaxation, with a search for lower states, in our DFT code, 13 runs (96 atoms): 17 to 56 s each on one H200.", "DD-RSH-CAM single point, with a search for lower states, in our DFT code (96 atoms): 214 s on 8 vCPUs (AMD EPYC).", "DD-RSH-CAM relaxation, with a search for lower states, in our DFT code, 2 runs (96 atoms): 92 to 891 s each on 8 vCPUs (AMD EPYC).", "DD-RSH-CAM band edges of the host in our DFT code (4 atoms): 5 s on 16 vCPUs (AMD EPYC).", "DD-RSH-CAM relaxation, with a search for lower states, in our DFT code, 12 runs (96 atoms): 42 to 142 s each on one H200.", "HSE06 single point, with a search for lower states, in our DFT code (96 atoms): 12 s on one H200.", "DD-RSH-CAM single point, with a search for lower states, in our DFT code (96 atoms): 25 s on one H200.", "HSE06 single point of a reference in our DFT code, 2 runs (2 to 12 atoms): 19 to 349 s each on 8 vCPUs (AMD EPYC).", "r²SCAN+rVV10 single point, with a search for lower states, in our DFT code, 5 runs (96 atoms): 48 to 121 s each on 8 vCPUs (AMD EPYC).", "r²SCAN+rVV10 single point of a reference in our DFT code, 2 runs (2 to 12 atoms): 7 to 22 s each on 8 vCPUs (AMD EPYC)."]}